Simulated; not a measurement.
{"material": "amorphous Al₀.₇Y₀.₃O₁.₅ on SiGe", "family": "amorphous insulators on silicon, germanium and other cubic channels", "design": {"channel": "SiGe", "host": "Al", "guest": "Y", "share": 0.3, "nitrogen": 0}, "what": "one cell of amorphous Al₀.₇Y₀.₃O₁.₅", "formula": "Al32Y14O69", "method": "Quenched from the melt with the learned potential PET-MAD, which also gave the vibrations, and relaxed with its cell in r²SCAN (our DFT code). The gap with vibrations is from one snapshot, so its difference from the gap at rest is noisy. A gap is at Γ. It passes over one filled level for every 20 anions, and up to as many empty ones that are spread over fewer than ten atoms. Our DFT code is version 0.2.0, and VASP is version 6.6.1, in our patched build r10. PET-MAD gives forces in two ways, as the gradient of its energy and by a quicker direct prediction, which needn't agree with it. This cell was quenched with the gradient, and the glasses in the method's own check against measurements with the direct forces. The optical permittivity is from r²SCAN in VASP.", "check_against_measurements": {"summary": "This method failed its check, against internal photoemission from one group on 12 channels and photoemission from seven groups on silicon. Between channels, a change in the insulator's conduction edge over the channel's valence edge was 0.68 eV off (root mean square), where 0.5 was allowed and predicting no change gives 0.70. A change of insulator was 0.69 eV off for electrons, against 0.64, and 0.87 for holes, against 0.92. Without silica, both were about twice as far off as predicting no change. Against internal photoemission, the conduction edges of insulators other than silica lay 0.5 eV too low on silicon, on average, and 0.5 eV too high on germanium. Barriers for holes were 0.7 eV too high on average, and Al₂O₃'s and HfO₂'s on silicon 0.9 to 2.3 eV too high. Nine of the alloy channels weren't compared, SiGe among them. The channel's gap, which the barrier for electrons subtracts, is unchecked, as are the density, the permittivity and the bonds.", "properties": {}}, "caveats": ["By our own rule, a cell is partly crystallised if its cations' strongest Bragg peak is over half a perfect crystal's. Glassy ones have 0.15 to 0.4 of it, and some lie between.", "The hybrid's gaps of these glasses can miss those of real films by about 2 eV either way. Silica's is 9.9 eV against a measured 8.9 (Afanas'ev and Stesmans, 2000)."], "quench_ps": 13.8, "partly_crystallised": false, "density_g_cm3": 3.643, "optical_permittivity_zz": 3.007, "gap_ev": {"r2scan": 4.376, "hse06": 5.41, "dielectric_dependent_pbe0": 6.941, "dielectric_dependent_pbe0_with_vibrations": 6.583}, "cations": {"Al": {"anions_around": 4.438, "median_bond_angstrom": 1.798}, "Y": {"anions_around": 6.643, "median_bond_angstrom": 2.343}}, "largest_force_left_ev_angstrom": 0.044, "structure_from_learned_potential": {"lattice_angstrom": [[11.372, 0.0, 0.0], [0.0, 11.372, 0.0], [0.0, 0.0, 11.372]], "sites_fractional": [["Y", 0.6593, 0.2124, 0.6026], ["Al", 0.7391, 0.5246, 0.2668], ["Al", 0.8057, 0.4974, 0.026], ["Al", 0.9802, 0.2634, 0.563], ["Al", 0.4787, 0.2683, 0.9159], ["O", 0.4967, 0.2759, 0.6579], ["O", 0.6587, 0.7803, 0.5867], ["O", 0.1587, 0.5939, 0.1653], ["Al", 0.9313, 0.2037, 0.8194], ["Y", 0.4758, 0.4805, 0.6887], ["O", 0.1374, 0.8413, 0.9794], ["O", 0.3676, 0.2573, 0.4331], ["Al", 0.3464, 0.6349, 0.4839], ["O", 0.8787, 0.9486, 0.6525], ["O", 0.8067, 0.5844, 0.8922], ["O", 0.4284, 0.2654, 0.0719], ["O", 0.4193, 0.7713, 0.4557], ["O", 0.2675, 0.0842, 0.1538], ["O", 0.3525, 0.6282, 0.6437], ["Al", 0.9519, 0.881, 0.2725], ["O", 0.8219, 0.3939, 0.276], ["Al", 0.0555, 0.7569, 0.8719], ["Al", 0.3127, 0.6757, 0.1876], ["Al", 0.0478, 0.0906, 0.3498], ["O", 0.0845, 0.1832, 0.4806], ["O", 0.6514, 0.4691, 0.0019], ["Y", 0.5267, 0.829, 0.7497], ["O", 0.622, 0.7138, 0.9932], ["O", 0.1268, 0.9464, 0.6131], ["Al", 0.3335, 0.4084, 0.3981], ["O", 0.28, 0.1172, 0.6332], ["Al", 0.2027, 0.6802, 0.6833], ["Al", 0.6467, 0.5932, 0.9018], ["O", 0.1046, 0.3145, 0.1289], ["O", 0.6212, 0.9062, 0.1033], ["O", 0.8633, 0.0626, 0.8945], ["O", 0.4939, 0.9551, 0.5888], ["Y", 0.3054, 0.9209, 0.5255], ["O", 0.2183, 0.4855, 0.4758], ["Y", 0.2407, 0.2023, 0.0044], ["O", 0.4544, 0.7527, 0.1918], ["Al", 0.1251, 0.0958, 0.6046], ["O", 0.9154, 0.8417, 0.8971], ["Al", 0.1738, 0.4365, 0.1941], ["Al", 0.8502, 0.0411, 0.5317], ["O", 0.9393, 0.988, 0.4176], ["O", 0.3601, 0.5879, 0.0648], ["O", 0.2073, 0.0231, 0.8923], ["O", 0.0555, 0.9928, 0.2124], ["Al", 0.665, 0.969, 0.2347], ["Al", 0.2282, 0.9587, 0.2425], ["O", 0.6813, 0.9556, 0.8118], ["O", 0.9451, 0.3602, 0.8415], ["O", 0.441, 0.4198, 0.8836], ["O", 0.0599, 0.6308, 0.9594], ["O", 0.6089, 0.8815, 0.3531], ["Al", 0.6144, 0.9069, 0.5083], ["Y", 0.2665, 0.5371, 0.9006], ["O", 0.1833, 0.0066, 0.3863], ["O", 0.6999, 0.0386, 0.5065], ["O", 0.6419, 0.3178, 0.4462], ["O", 0.4461, 0.4967, 0.4663], ["O", 0.3839, 0.9625, 0.3084], ["O", 0.3457, 0.9169, 0.7495], ["O", 0.0574, 0.4441, 0.3001], ["Y", 0.9456, 0.5383, 0.746], ["O", 0.9851, 0.7638, 0.3703], ["O", 0.9133, 0.3962, 0.0689], ["Al", 0.8367, 0.9332, 0.7989], ["Al", 0.3628, 0.2455, 0.5902], ["Al", 0.7234, 0.6396, 0.5538], ["O", 0.0196, 0.1734, 0.691], ["O", 0.8687, 0.644, 0.6021], ["O", 0.8492, 0.1999, 0.5156], ["O", 0.5915, 0.4663, 0.2673], ["O", 0.1874, 0.7251, 0.5301], ["O", 0.3008, 0.6251, 0.3328], ["Al", 0.1656, 0.4358, 0.6119], ["Al", 0.9646, 0.3465, 0.2193], ["Al", 0.2765, 0.8677, 0.8913], ["Y", 0.7587, 0.2245, 0.331], ["O", 0.6413, 0.509, 0.592], ["O", 0.149, 0.5373, 0.7256], ["O", 0.4178, 0.8487, 0.9504], ["Y", 0.7889, 0.7842, 0.0684], ["O", 0.2169, 0.8054, 0.1885], ["O", 0.3157, 0.3949, 0.2446], ["O", 0.0375, 0.1857, 0.9492], ["O", 0.7932, 0.602, 0.1452], ["O", 0.9509, 0.2005, 0.2805], ["O", 0.2862, 0.3582, 0.6557], ["O", 0.7105, 0.5915, 0.4031], ["Al", 0.1002, 0.723, 0.0905], ["Al", 0.5154, 0.8052, 0.0569], ["Al", 0.0313, 0.3446, 0.9769], ["Y", 0.4191, 0.1581, 0.2522], ["O", 0.7817, 0.1957, 0.7493], ["O", 0.0132, 0.4064, 0.5943], ["O", 0.5594, 0.6327, 0.7844], ["O", 0.9714, 0.7938, 0.1361], ["O", 0.3697, 0.1788, 0.856], ["O", 0.0445, 0.7298, 0.723], ["O", 0.8126, 0.9269, 0.2173], ["Al", 0.6007, 0.4694, 0.4366], ["Al", 0.4656, 0.8321, 0.3228], ["O", 0.6093, 0.1944, 0.9186], ["O", 0.2394, 0.7271, 0.8281], ["Al", 0.7103, 0.1069, 0.859], ["Y", 0.1071, 0.6169, 0.3656], ["Al", 0.3096, 0.0638, 0.78], ["Y", 0.4853, 0.4503, 0.1081], ["Y", 0.9938, 0.8141, 0.5576], ["Y", 0.0256, 0.9994, 0.0124], ["O", 0.6157, 0.1148, 0.2533], ["O", 0.1785, 0.3828, 0.94]]}, "structure_after_r2scan": {"lattice_angstrom": [[11.467, 0.191, -0.012], [0.191, 11.146, 0.137], [-0.012, 0.137, 11.459]], "sites_fractional": [["Y", 0.6628, 0.2174, 0.6004], ["Al", 0.7319, 0.5299, 0.2654], ["Al", 0.8038, 0.5028, 0.0279], ["Al", 0.9792, 0.2646, 0.5639], ["Al", 0.4788, 0.2638, 0.9197], ["O", 0.4989, 0.2709, 0.6595], ["O", 0.6585, 0.7825, 0.5856], ["O", 0.1595, 0.5894, 0.1688], ["Al", 0.932, 0.2091, 0.8217], ["Y", 0.477, 0.4787, 0.6903], ["O", 0.1382, 0.8423, 0.9813], ["O", 0.3687, 0.2554, 0.4376], ["Al", 0.3404, 0.6319, 0.4863], ["O", 0.8828, 0.9527, 0.6509], ["O", 0.8066, 0.5917, 0.8941], ["O", 0.4248, 0.262, 0.0711], ["O", 0.4162, 0.7659, 0.4544], ["O", 0.2638, 0.083, 0.1517], ["O", 0.3472, 0.625, 0.6457], ["Al", 0.9495, 0.881, 0.2697], ["O", 0.8193, 0.3972, 0.2728], ["Al", 0.0624, 0.7582, 0.8696], ["Al", 0.3152, 0.6704, 0.1903], ["Al", 0.0484, 0.0885, 0.3523], ["O", 0.0815, 0.177, 0.4856], ["O", 0.6515, 0.4765, 0.0033], ["Y", 0.5404, 0.8324, 0.7467], ["O", 0.6208, 0.7308, 0.9769], ["O", 0.1336, 0.94, 0.6137], ["Al", 0.3343, 0.4107, 0.3978], ["O", 0.2811, 0.114, 0.6344], ["Al", 0.1987, 0.6802, 0.6809], ["Al", 0.6478, 0.6001, 0.8992], ["O", 0.1041, 0.313, 0.1282], ["O", 0.617, 0.9047, 0.1091], ["O", 0.8646, 0.0668, 0.8945], ["O", 0.4945, 0.9625, 0.5807], ["Y", 0.3093, 0.9227, 0.5221], ["O", 0.2173, 0.4799, 0.4796], ["Y", 0.2409, 0.1951, 0.9967], ["O", 0.4585, 0.7421, 0.1957], ["Al", 0.1262, 0.0928, 0.6138], ["O", 0.9205, 0.8435, 0.8965], ["Al", 0.1739, 0.4286, 0.1969], ["Al", 0.8517, 0.0436, 0.5276], ["O", 0.9401, 0.9858, 0.4171], ["O", 0.3569, 0.5847, 0.0652], ["O", 0.2089, 0.0241, 0.8814], ["O", 0.0543, 0.9907, 0.2146], ["Al", 0.6616, 0.9711, 0.2351], ["Al", 0.2284, 0.9559, 0.2414], ["O", 0.688, 0.9643, 0.8071], ["O", 0.9455, 0.3661, 0.8449], ["O", 0.4408, 0.4186, 0.8838], ["O", 0.0686, 0.6296, 0.9613], ["O", 0.6083, 0.8795, 0.3531], ["Al", 0.616, 0.913, 0.5037], ["Y", 0.2631, 0.5355, 0.9011], ["O", 0.1854, 0.0044, 0.3835], ["O", 0.7033, 0.042, 0.499], ["O", 0.6414, 0.3182, 0.4419], ["O", 0.4447, 0.4931, 0.4715], ["O", 0.3842, 0.9588, 0.3046], ["O", 0.3604, 0.9114, 0.7546], ["O", 0.0579, 0.4378, 0.3018], ["Y", 0.9454, 0.5435, 0.7451], ["O", 0.9816, 0.7603, 0.3684], ["O", 0.9137, 0.3997, 0.0703], ["Al", 0.843, 0.9385, 0.7968], ["Al", 0.3659, 0.2426, 0.5924], ["Al", 0.7223, 0.6377, 0.5508], ["O", 0.0195, 0.1739, 0.6956], ["O", 0.8666, 0.6437, 0.5973], ["O", 0.85, 0.2042, 0.5156], ["O", 0.5872, 0.4716, 0.266], ["O", 0.1836, 0.719, 0.5258], ["O", 0.3033, 0.6115, 0.334], ["Al", 0.1661, 0.4317, 0.6166], ["Al", 0.9636, 0.3473, 0.2199], ["Al", 0.2754, 0.8678, 0.892], ["Y", 0.7563, 0.224, 0.3271], ["O", 0.6416, 0.5058, 0.59], ["O", 0.1478, 0.5359, 0.7266], ["O", 0.4023, 0.8504, 0.9707], ["Y", 0.7874, 0.7919, 0.063], ["O", 0.2167, 0.8013, 0.1917], ["O", 0.3158, 0.3833, 0.2467], ["O", 0.0366, 0.1849, 0.9521], ["O", 0.7854, 0.6097, 0.1439], ["O", 0.9497, 0.1999, 0.2822], ["O", 0.2876, 0.3527, 0.6631], ["O", 0.7041, 0.5948, 0.4012], ["Al", 0.1016, 0.7218, 0.091], ["Al", 0.5129, 0.8064, 0.0609], ["Al", 0.0317, 0.3463, 0.9793], ["Y", 0.4109, 0.1605, 0.252], ["O", 0.7818, 0.2094, 0.7511], ["O", 0.015, 0.4074, 0.5968], ["O", 0.5609, 0.6325, 0.7794], ["O", 0.9704, 0.796, 0.133], ["O", 0.3798, 0.1701, 0.8575], ["O", 0.0388, 0.73, 0.7225], ["O", 0.8107, 0.9342, 0.2146], ["Al", 0.5973, 0.4722, 0.4357], ["Al", 0.4685, 0.8255, 0.3231], ["O", 0.6152, 0.1987, 0.9296], ["O", 0.2298, 0.7335, 0.8231], ["Al", 0.714, 0.1158, 0.8588], ["Y", 0.1067, 0.6116, 0.3643], ["Al", 0.3192, 0.0606, 0.7788], ["Y", 0.4873, 0.4467, 0.1051], ["Y", 0.9949, 0.8139, 0.553], ["Y", 0.0214, 0.9977, 0.018], ["O", 0.6101, 0.1195, 0.2534], ["O", 0.1774, 0.3794, 0.9369]]}, "run_times": ["r²SCAN and HSE06 on the channel's crystal in our DFT code (8 atoms): 40 s on 16 vCPUs (AMD EPYC).", "melt and quench of the insulator on the channel with PET-MAD, 10 runs (239 atoms): 1,036 to 1,343 s each on 16 vCPUs (AMD EPYC).", "r²SCAN relaxation of the stack in our DFT code, 10 runs (239 atoms): 140 to 410 s each on 16 vCPUs (AMD EPYC, Intel Xeon).", "melt, quench and vibrations of the glass with PET-MAD, on its energy's gradient, 6 runs (115 atoms): 2,266 to 3,329 s each on 4 vCPUs (AMD EPYC, Intel Xeon).", "r²SCAN relaxation of the glass in our DFT code, 6 runs (115 atoms): 130 to 375 s each on 16 vCPUs (Intel Xeon).", "levels of the glass in our DFT code, once with HSE06 and twice with dielectric-dependent PBE0, 6 runs (115 atoms): 246 to 623 s each on 16 vCPUs (Intel Xeon)."]}